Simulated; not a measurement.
{"formula": "ZnNi2O3(O2)", "space_group": "C2/m", "property": "surface energy and work function", "of": {"face": "(1 0 0)", "termination": "Zn, with O at 1.10 Å beneath it as cut"}, "method": {"name": "r²SCAN on a slab", "program": "dft", "known_error": "In our r²SCAN tests on four faces of Fe and Ni, work functions were 0.25 to 1.0 eV too low, and Fe's mean surface energy matched measurement; other magnets' are untested."}, "notes": ["The slab was started in the crystal's magnetic order, and no other was tried at the face.", "The surface stress is rough: in our test on one face of a metal, it went from 0.8 to 1.9 N/m with the mesh and the thickness.", "The moments are sizes, for each element's outermost atoms, however deep those lie. Each is within a sphere whose radius is about 0.4 of its atom's shortest bond, so a change in that bond at the face changes the value by that alone.", "The cut breaks 6.1 Zn–O (1.87 Å) bonds per nm², for the two new faces together.", "The slab's atoms weren't shaken in DFT, so any distortion that orders the orbitals at the face may have been missed. In our tests with a U on six faces whose ions have a choice of orbitals, shaking lowered two surface energies, by 12 and 23%.", "The slab is bare and stoichiometric. A learned potential (PET-OMat) chose its cut and starting positions, from which r²SCAN relaxed it. A reconstruction may have been missed, and no other thickness was tried.", "The remaining notes are on the crystal's structure and ground state.", "r²SCAN can give a metal moments that are too large, or that the real one lacks, and can choose the wrong order."], "caution": "Some of these results are doubtful; see the notes after them.", "values": {"surface_energy_J_per_m2": 1.04, "work_function_eV": 4.74, "tensile_surface_stress_averaged_over_directions_N_per_m": -0.6, "outer_atoms_move_out_from_slab_middle_A": {"Zn": -0.33}, "moment_within_spheres_of_topmost_atoms_μB": {"Ni": 0.62}, "their_moment_within_spheres_in_the_crystal_μB": {"Ni": 1.18}}, "structure": {"cell": {"a": 12.643, "b": 2.989, "c": 10.974, "beta": 125.07}, "sites": [["Zn", "4i", 0.0285, 0, 0.1734], ["Ni", "4i", 0.2478, 0, 0.6096], ["Ni", "4i", 0.2617, 0, 0.8932], ["O", "4i", 0.1488, 0.5, 0.6202], ["O", "4i", 0.1552, 0.5, 0.7482], ["O", "4i", 0.1507, 0, -0.0355], ["O", "4i", 0.1549, 0, 0.397], ["O", "4i", 0.3653, 0, 0.8185]], "relaxed_in": "r²SCAN", "starting_structure": "a calculated one from the Alexandria database", "slab": {"atoms": 96, "thickness_A": 15.5, "surface_cell": {"a": 5.98, "b": 10.97, "gamma": 88.3}}}, "ground_state": {"method": "r²SCAN", "program": "dft", "energy_above_hull_meV_per_atom": 140, "magnetic_order": "ferromagnetic", "kind_of_order_is_decided_in_this_method": false}, "notes_on_the_results": {"notes": ["In r²SCAN+U (U = 2.4 eV on Ni) the crystal is a metal. Here it's relaxed and cut without the U, which our slabs keep only for closed shells, or for magnets with a clear gap. The slab's d or f electrons may still have settled in other orbitals than the crystal's, which isn't checked directly.", "The remaining notes are on the crystal's structure and ground state.", "The crystal's relaxation moved far from the starting structure.", "The magnetic order is undecided, since the lowest states are too close to rank with confidence.", "A distortion to a lower symmetry strains the crystal by up to 1.7% and shifts atoms by up to 0.04 Å, which is averaged out in the structure that is given.", "The crystal's O₂ or O₃ groups have unpaired electrons, which r²SCAN spreads into a band. The superoxides of K, Rb and Cs are really insulators (Kováčik et al., 2012, arXiv:1206.1423), and this crystal may well be one too."]}, "run_times": {"this_property": ["The learned potential PET-OMat, first guess at the structure, which DFT may not use (32 atoms): 15 s on 4 vCPUs (AMD EPYC).", "The learned potential PET-OMat, screening and relaxations of candidate slabs, 4 runs: from 60 s (at most 96 atoms, 1 face) to 8.6 min (at most 143 atoms, 5 faces) on 16 vCPUs, summing to 18 min.", "r²SCAN relaxation in a fixed cell (64 atoms, 28 k-points, spin-polarised, cell with vacuum, 6 steps): 8 s on one H100 GPU.", "r²SCAN single point (64 atoms, 60 k-points, spin-polarised, cell with vacuum): 2.2 min on 16 vCPUs (AMD EPYC).", "r²SCAN single point (32 atoms, 660 k-points, spin-polarised): 9 s on one H100 GPU.", "r²SCAN relaxation in a fixed cell, 2 runs (spin-polarised, cell with vacuum): 5.0 min (64 atoms, 42 k-points, 10 steps) and 6.0 min (96 atoms, 28 k-points, 8 steps) on 16 vCPUs (AMD EPYC).", "r²SCAN single point, 4 runs (spin-polarised): from 2.6 min (32 atoms, 650 k-points) to 4.5 min (96 atoms, 50 k-points, cell with vacuum) on 16 vCPUs (AMD EPYC), summing to 14 min.", "Together these used 12 vCPU-hours and 17 s of an H100.", "These runs were for 3 cuts of its faces together."]}}